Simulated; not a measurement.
{"formula": "AgCuHgGeS4", "space_group": "I-4", "property": "point defect", "of": {"defect": "interstitial H"}, "method": {"name": "r²SCAN supercell at one k-point, searched from several starting structures in PBEsol, corrected for its size, and set against HSE06's band edges", "program": "VASP 6.6.1, with our DFT code for the band edges and the permittivity, and pydefect 0.10.1 for the correction", "known_error": "Hydrogen's levels were 0.07 eV from measured ones on average in eight semiconductors; formation energies were 0.5 eV off for Schottky and Frenkel pairs, nearly all in halides, and a like calculation of neutral oxygen vacancies was 0.8 eV off."}, "notes": ["H₂ is taken as no richer than at 1000 K and 1 bar, and all else is at 0 K. Steam and hydrogen's other gaseous compounds are counted only as solids at 0 K, so in a crystal that hydrogen reduces easily the true formation energy is higher.", "Only its likeliest places were calculated, so a lower one may have been missed. Only the nearest neighbours are listed, so longer bonds may be left out.", "The remaining notes are on the crystal's structure and ground state.", "r²SCAN puts Cu's and Ag's filled d levels too high, so such a compound's gap is typically 0.6 to 1.1 eV too narrow, and can close."], "caution": "Some of these results are doubtful; see the notes after them.", "structure": {"cell": {"a": 5.632, "c": 10.804}, "sites": [["Ag", "2a", 0, 0, 0], ["Cu", "2b", 0, 0, 0.5], ["Hg", "2c", 0, 0.5, 0.25], ["Ge", "2d", 0, 0.5, 0.75], ["S", "8g", 0.2051, 0.2579, 0.6237]], "relaxed_in": "r²SCAN", "starting_structure": "a calculated one from the Open Quantum Materials Database"}, "values": {"host_band_gap_eV": 1.04, "stable_charges": [1, 0], "transition_levels": [{"charges": "+1/0", "above_valence_band_eV": 1.03, "below_conduction_band_eV": 0.01, "kind": "shallow donor"}], "formation_energy_with_fermi_level_at_valence_band_top_eV": {"+1": 0.53, "0": 1.56, "-1": 3.12}, "formation_energy_with_fermi_level_in_mid_gap_eV": 1.05, "growth_for_these_energies": {"favours_the_defect": "most", "chemical_potentials_from_elements_at_0_K_eV": {"H": -0.71}, "in_equilibrium_with": ["H₂ gas at 1000 K and 1 bar"]}}, "ground_state": {"method": "r²SCAN", "program": "our DFT code", "energy_above_hull_meV_per_atom": 6, "magnetic_order": "none"}, "notes_on_the_results": {"notes": ["Charges from +1 to −1 were calculated, in a supercell of 48 atoms whose images lie 10.4 Å apart. There, at one mean-value k-point, away from Γ, VASP relaxed eleven defect structures with PBEsol, and then, with r²SCAN, the best at each charge that the defect held. A relaxation stops, often at its first step in the second functional, once it is predicted to gain under 4 meV more in the first or 8 meV in the second, and that gain is counted. One that runs out of steps may have up to 50 meV left. The size correction (after Kumagai and Oba) uses a static permittivity of 11.8 to 16.1 by axis, from our DFT code's perturbation theory with r²SCAN. That functional gives this crystal a direct gap of only 0.28 eV, so the permittivity is a rough one, from a coarse k-mesh that avoids the points of high symmetry.", "Aligned by the mean electrostatic potential, HSE06's valence-band top lies 0.58 eV below r²SCAN's, and its conduction-band bottom 0.17 eV above r²SCAN's, whose gap is 0.28 eV with the supercell's settings. These values leave out spin–orbit coupling, which narrows the ground state's gap by 0.03 eV. Unless it is said below, a deep level stays put while those edges move, so its depth changes by that edge's shift.", "The level (+1/0) is shallow: no deeper state of its electron was found by a search that began in PBEsol, and a hydrogen-like model with a calculated band mass of 0.12 free-electron masses binds it by under 0.01 eV. No negative state was found to be stable in the gap (though the crossing (+1/−1) lies only 0.26 eV inside the conduction band).", "At a charge of +1, it has 1 S at 1.37 Å, and one Cu atom has moved 0.8 Å away from it.", "At a charge of −1 it or the atoms near it can rearrange, but the best such structure that was found misses being stable by 0.52 eV where it comes nearest: it has 1 Ge at 1.58 Å."]}, "run_times": {"this_property": ["Our DFT code, r²SCAN single point (8 atoms, 4×4×4 k-mesh): 8 s on 4 vCPUs (Intel Xeon Platinum 8488C).", "Our DFT code, HSE06 single point with band energies (8 atoms, 5×5×5 k-mesh, bands at 1 k-point): 70 s on 16 vCPUs (AMD EPYC).", "Our DFT code, r²SCAN single point with band energies (8 atoms, 5×5×5 k-mesh, bands at 4 k-points): 10 s on 4 vCPUs (AMD EPYC).", "Our DFT code, r²SCAN DFPT permittivity and Born charges with their ground state (8 atoms, 4×4×4 k-mesh): 6.6 min on 4 vCPUs (AMD EPYC).", "Our DFT code, r²SCAN DFPT Γ-point phonons with their ground state (8 atoms, 4×4×4 k-mesh): 6.0 min on 16 vCPUs (AMD EPYC).", "pydefect, finite-size charge corrections, 12 runs: 1 to 3 s each on 4 vCPUs (AMD EPYC), summing to 25 s.", "Its runs, timed or not, include those on the perfect crystal, and any on an element, but not those behind its hull of competing phases."]}}